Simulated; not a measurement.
{"formula": "W2MoMn5B2", "space_group": "P4/mbm", "property": "orbital make-up of the electronic states", "method": {"name": "r²SCAN, with Löwdin's projections of the states", "program": "our DFT code", "known_error": "In our tests on 61 crystals, our DFT code and VASP agreed within 0.05 eV on a centre and 1 point on a share nine times in ten, but another choice of orbitals often changes a share by 10 to 60% of itself, and typically moves a centre by 0.1 eV, or by 0.3 for an early metal's d and 0.7 for a metal's p."}, "notes": ["Our DFT code projects the states on free atoms' orbitals, made orthogonal by Löwdin's method, and our own script averages over energy, so counts and shares are approximate.", "A shell's centre is the mean energy of the middle 80% of its filled states, over all its element's atoms, and its marks are the means around their 10% and 90% points. Its count includes its share of the bonds, so a formally empty shell has one too.", "Energies are from the Fermi level, and states are counted down to −12 eV, or −17 for W 5d, Mo 4d and B 2p. A shell may have gaps between its marks, so its centre is a mean and needn't be a level. Weight in a distant band can pull a mark far out, and the centre too.", "Densities of states are of both spins, and are converged to about 5%, except beside narrow peaks and in dips. Those at the Fermi level are averaged over about 0.1 eV, so beside a steep edge they take in its tail.", "The rest of the states lies in shells that aren't named, such as most elements' outer s, or in no orbital, as between the atoms. Most metals' empty p shells aren't projected on, so their neighbours' counts and shares take in part of that weight.", "These states are calculated without spin–orbit coupling, which would split W 5d.", "The remaining notes are on the crystal's structure and ground state.", "r²SCAN can give a metal moments that are too large, or that the real one lacks, and can choose the wrong order."], "caution": "The crystal's structure or ground state is in some doubt; see the notes after the results.", "values": {"filled_shells": {"W 5d": {"electrons_per_atom": 4.9, "centre_eV": -2.93, "lower_mark_eV": -5.7, "upper_mark_eV": -0.8}, "Mo 4d": {"electrons_per_atom": 5.3, "centre_eV": -3.13, "lower_mark_eV": -5.1, "upper_mark_eV": -1.2}, "Mn 3d": {"electrons_per_atom": 5.8, "centre_eV": -2.51, "lower_mark_eV": -4.9, "upper_mark_eV": -0.6}, "B 2p": {"electrons_per_atom": 2.8, "centre_eV": -4.2, "lower_mark_eV": -6.5, "upper_mark_eV": -1.3}}, "states_at_the_fermi_level_per_eV_per_atom": 0.58, "mean_states_per_eV_per_atom_in_ranges_from_the_fermi_level": {"−1.5 to 0 eV": 0.88, "−0.3 to 0 eV": 0.73, "0 to 0.3 eV": 0.54, "0 to 1.5 eV": 0.71}, "shares_at_the_fermi_level_percent": {"Mn 3d": 59, "W 5d": 18, "Mo 4d": 8, "B 2p": 6, "the rest": 9}, "states_at_the_fermi_level_per_eV_per_atom_of_its_element": {"W 5d": 0.52, "Mo 4d": 0.47, "Mn 3d": 0.68, "B 2p": 0.18}}, "structure": {"cell": {"a": 8.534, "c": 3.153}, "sites": [["W", "4g", 0.1723, 0.6723, 0], ["Mo", "2a", 0, 0, 0], ["Mn", "2c", 0, 0.5, 0.5], ["Mn", "8j", 0.0686, 0.2164, 0.5], ["B", "4g", 0.3823, 0.8823, 0]], "relaxed_in": "r²SCAN", "starting_structure": "a calculated one from the Alexandria database"}, "ground_state": {"method": "r²SCAN", "program": "our DFT code", "energy_above_hull_meV_per_atom": 171, "magnetic_order": "antiferromagnetic", "kind_of_order_is_decided_in_this_method": false}, "notes_on_the_results": {"notes": ["Within 1.5 eV of the Fermi level the density of states, per eV and atom and averaged over about 0.1 eV, is highest (1.18) at −1.25 eV. Within 1.5 eV of the Fermi level it is lowest (0.53) at +0.10 eV.", "The remaining notes are on the crystal's structure and ground state.", "The magnetic order is undecided, since the lowest states are too close to rank with confidence."]}, "run_times": {"this_property": ["Our DFT code, r²SCAN single point with density of states (20 atoms, 176 k-points, 1,344-point k-mesh for the density of states, spin-polarised): 5.8 min on 16 vCPUs (Intel Xeon)."]}}